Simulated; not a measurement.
{"title": "The resistivity that dilute Cl adds to VSi2", "method": "Plane-wave PAW DFT in our DFT code, at 570 eV with a Fermi–Dirac smearing of 0.1 eV. In a small cell of 72 sites, r²SCAN relaxed each defect from one or more shaken starts with no symmetry, and the lowest end was searched for lower electronic and magnetic states in each functional but LAK, which is run without spin, and only where r²SCAN finds no moment. A moment that gains under 0.01 eV is dropped. That form, and up to two within 0.2 eV of it, were then relaxed with their symmetry held in a large cell of 243 sites at the crystal's own lattice, which chose between them. The resistivity is that of a lone defect in the infinite metal, to all orders in the large cell's self-consistent potential (on 4×4×4 k-points), and is averaged over its equivalent sites and orientations. One at.% is one defect for each 100 of the crystal's atoms. PBEsol, RPBE and LAK take the same structure, scaled to their own volume of the crystal. It's the cold, dilute limit, with no phonons, clusters or Kondo effect, and with no spin–orbit coupling unless that is named.", "our tests": "In our r²SCAN tests on about ten symmetric defects in six good metals, a denser mesh or a smearing of 0.04 eV changed the resistivity by at most 2%, and a cell of half the size by at most 4% (or 5% for one very weak scatterer). On 28 impurities' places, about twice as many fresh starts of the same kinds found nothing lower by more than about 0.01 eV, but other kinds of start often did. The functionals' spread is no bound on the error. Every guest between the sites also had a separate search, which began with it in a host atom's place. That found a lower form for about one in twelve, all in compounds, and their records give that form or tell of it. About half of all the guests between the sites also had a wider search in VASP, which led to a form lower than ours for about 4% of them, so some of the rest probably have one too. Where H, B, C, N, O, F, P, S, Cl or Ar stands for a host atom, it was also searched from farther off that site. That found a lower form or pair at about one site in five, as their records say. Other guests had that search only in a few roomy hosts. About 600 of the searched sites also had a wider search in VASP, which led to a still lower form or pair at about 4% of them, so some of the rest probably have one too.", "lab check": "This method passed its lab check on elemental metals. The main method differed from the measured residual resistivities of 67 solutes and vacancies, in 12 elemental metals, by 30% on average, where our limit for passing is 35%. The 6 vacancies were off by a factor of 1.6 on average (5 too high), and the 12 solutes in cobalt by a factor of 1.6 on average (11 too low). The worst was a magnetic solute, too low by a factor of 4.9 in r²SCAN, but within a quarter in three other functionals. The main method differed from 6 less certain values, among them Ru's only two, by a factor of 2.3 on average. We found no measurement for Rh, Ir or a compound.", "host": {"formula": "VSi2", "structure": "C40", "space group": "P6_222 (180)", "a, b and c in r²SCAN, Å": [4.529, 4.529, 6.33]}, "defects": [{"defect": "Cl between the sites", "the added resistivity in the dilute limit, in µΩ·cm per at.%, as a mean over directions": {"r²SCAN": 95.2, "PBEsol": 86.6, "RPBE": 89.0, "LAK": 99.9}, "the methods' range, as % of their mean": 14, "that resistivity along each axis, in r²SCAN": {"a": 115.0, "c": 56.5}, "that resistivity from the small cell, in r²SCAN": {"relaxed": 91.4}, "the relaxed defect, in r²SCAN": {"nearest atoms' distances from it, Å (and those of their sites in the perfect crystal)": ["2 V at 2.12 (1.69)", "2 Si at 2.18 (1.69)", "2 Si at 2.64 (2.53)"], "largest move of a host atom, Å": 0.49, "swelling of the crystal at a fixed number of sites, Å³, from the stress": 26.8, "Bader charge, e": -1.29, "host atoms' median Bader charges, e": {"V": 0.87, "Si": -0.44}}, "search": {"starts": 4, "of which ended in this form": 2, "next lowest ends, in r²SCAN": [{"eV higher, in the large cell": 0.04, "nearest atoms": {"Si": 4, "V": 2}, "shortest distance, Å": 2.09}, {"eV higher, in the small cell": 0.46, "nearest atoms": {"Si": 3, "V": 3}, "shortest distance, Å": 2.04}]}, "doubts": ["Some of these results are doubtful; see the notes after them."], "notes_on_the_results": {"doubts": ["Defects add very much in this crystal, as they do in semimetals. The value is only the slope at vanishing concentration, with the pure, cold crystal's Fermi level. A whole at.% would shift and blur the bands, and may add far less, as it may at room temperature."]}}, {"defect": "Cl bound to a vacancy on the V site", "the added resistivity in the dilute limit, in µΩ·cm per at.%, as a mean over directions": {"r²SCAN": 75.4, "PBEsol": 68.9, "RPBE": 71.4, "LAK": 79.2}, "the methods' range, as % of their mean": 14, "that resistivity along each axis, in r²SCAN": {"a": 94.5, "c": 37.4}, "that resistivity from the small cell, in r²SCAN": {"relaxed": 72.6, "with the host's atoms left on their sites": 59.4}, "the relaxed defect, in r²SCAN": {"nearest atoms' distances from it, Å (and those of their sites in the perfect crystal)": ["1 Si at 2.17 (1.75)", "1 Si at 2.38 (2.19)", "1 V at 2.41 (2.51)", "1 Si at 2.46 (2.22)", "1 Si at 2.50 (2.36)", "1 Si at 2.64 (2.42)"], "largest move of a host atom, Å": 0.43, "distance from the site's middle, Å": 0.89, "swelling of the crystal at a fixed number of sites, Å³, from the stress": 11.8, "Bader charge, e": -1.02, "host atoms' median Bader charges, e": {"V": 0.88, "Si": -0.44}}, "search": {"starts": 2, "of which ended in this form": 1, "next lowest ends, in r²SCAN": [{"eV higher, in the small cell": 0.48, "nearest atoms": {"Si": 5, "V": 1}, "shortest distance, Å": 2.21}]}, "doubts": ["Some of these results are doubtful; see the notes after them."], "notes_on_the_results": {"doubts": ["Defects add very much in this crystal, as they do in semimetals. The value is only the slope at vanishing concentration, with the pure, cold crystal's Fermi level. A whole at.% would shift and blur the bands, and may add far less, as it may at room temperature."]}}, {"defect": "Cl on the Si site", "the added resistivity in the dilute limit, in µΩ·cm per at.%, as a mean over directions": {"r²SCAN": 42.2, "PBEsol": 38.5, "RPBE": 40.4, "LAK": 44.2}, "the methods' range, as % of their mean": 14, "that resistivity along each axis, in r²SCAN": {"a": 49.0, "c": 28.6}, "that resistivity from the small cell, in r²SCAN": {"relaxed": 39.0, "with the host's atoms left on their sites": 44.0}, "the relaxed defect, in r²SCAN": {"nearest atoms' distances from it, Å (and those of their sites in the perfect crystal)": ["2 V at 2.44 (2.52)", "2 V at 2.52 (2.56)", "2 Si at 2.63 (2.45)", "1 Si at 2.64 (2.47)", "1 V at 2.76 (2.73)", "2 Si at 2.79 (2.69)", "2 Si at 3.03 (3.00)"], "largest move of a host atom, Å": 0.19, "distance from the site's middle, Å": 0.09, "swelling of the crystal at a fixed number of sites, Å³, from the stress": 3.6, "Bader charge, e": -0.82, "host atoms' median Bader charges, e": {"V": 0.88, "Si": -0.44}}, "search": {"starts": 2, "of which ended in this form": 2}, "doubts": ["Some of these results are doubtful; see the notes after them."], "notes_on_the_results": {"doubts": ["Defects add very much in this crystal, as they do in semimetals. The value is only the slope at vanishing concentration, with the pure, cold crystal's Fermi level. A whole at.% would shift and blur the bands, and may add far less, as it may at room temperature."]}}], "where it sits": {"about": "Each place's energy over the lowest one's, in eV, with any host atom that it replaces returned to the crystal. Vibrations are left out, and this doesn't say how much dissolves. The energies depend on the host's chemical potentials, and are given at the two outer bounds, where one of its own point defects costs nothing. A compound that forms a second phase first can stop an eV or more short of either. A functional is left out if those defects lack it, or if in it they would form by themselves. A place that is lowest at both bounds is lowest at any composition, and otherwise these don't settle it.", "at the bound that is rich in V": {"between the sites": {"r²SCAN": 5.28, "PBEsol": 5.01, "RPBE": 4.71}, "bound to a vacancy on the V site": {"r²SCAN": 4.34, "PBEsol": 4.2, "RPBE": 3.88}, "on the Si site": {"r²SCAN": 0.0, "PBEsol": 0.0, "RPBE": 0.0}}, "at the bound that is rich in Si": {"between the sites": {"r²SCAN": 4.44, "PBEsol": 4.35, "RPBE": 4.07}, "bound to a vacancy on the V site": {"r²SCAN": 0.0, "PBEsol": 0.0, "RPBE": 0.0}, "on the Si site": {"r²SCAN": 0.92, "PBEsol": 1.11, "RPBE": 0.98}}, "halfway between those": {"between the sites": {"r²SCAN": 4.4, "PBEsol": 4.13, "RPBE": 3.9}, "bound to a vacancy on the V site": {"r²SCAN": 1.71, "PBEsol": 1.55, "RPBE": 1.45}, "on the Si site": {"r²SCAN": 0.0, "PBEsol": 0.0, "RPBE": 0.0}}}, "series": ["The resistivity of Cl between the sites in conductors for wiring (those whose own defects typically add over 60 µΩ·cm per at.%)", "The resistivity of foreign atoms between the sites of VSi2", "The resistivity of Cl in place of an atom in conductors for wiring (those whose own defects typically add over 60 µΩ·cm per at.%)", "The resistivity of foreign atoms on the V site of VSi2", "The resistivity of foreign atoms on the Si site of VSi2"], "structures, in r²SCAN": {"crystal": {"primitive vectors, Å": [[4.5288, 0.0, 0.0], [-2.2644, 3.9221, 0.0], [0.0, 0.0, 6.3297]], "atoms, Å": ["V -1.1322 1.961 1.0549", "V 1.1322 1.961 5.2747", "V 2.2644 0 3.1648", "Si 2.2644 2.6445 3.1648", "Si -1.158 3.2833 5.2747", "Si 1.158 3.2833 1.0549", "Si 0 1.2775 3.1648", "Si 3.4224 0.6388 5.2747", "Si 1.1064 0.6388 1.0549"], "supercell, in primitive vectors": [[3, 0, 0], [0, 3, 0], [0, 0, 3]]}, "Cl between the sites": {"place in the crystal, Å": [0.0, 2.65, 0.0], "nearest atoms, from there": ["Cl 0 0 0", "V -1.41 -0.883 1.308", "V 1.41 -0.883 -1.308", "Si 1.453 0.914 1.336", "Si -1.453 0.914 -1.336", "Si 1.149 -2.117 1.088", "Si -1.149 -2.117 -1.088", "Si -1.241 2.034 1.155", "Si 1.241 2.034 -1.155", "V -0.033 1.294 3.224", "V 0.033 1.294 -3.224", "Si 0.017 -1.363 3.199", "Si -0.017 -1.363 -3.199", "V 3.372 -0.679 1.043", "V -3.372 -0.679 -1.043", "V -1.135 3.26 -1.042", "V 1.135 3.26 1.042", "Si 3.403 0.644 -1.084", "Si -3.403 0.644 1.084", "Si 1.108 -3.355 -1.045", "Si -1.108 -3.355 1.045", "Si 2.306 -0.094 3.269", "Si -2.306 -0.094 -3.269", "Si 2.329 0.046 -3.269", "Si -2.329 0.046 3.269", "Si 3.519 1.981 1.005", "Si -3.519 1.981 -1.005"]}, "Cl bound to a vacancy on the V site": {"place in the crystal, Å": [-1.132, 1.961, 1.055], "nearest atoms, from there": ["Cl -0.074 0.862 0.207", "Si -0.002 -1.231 -2.082", "Si 0.028 -2.556 0.023", "Si 1.121 -0.726 2.187", "Si 2.245 -1.298 -0.015", "Si 0.031 1.277 -2.261", "Si -1.204 0.565 2.278", "Si -2.292 -1.321 -0.002", "Si -2.471 1.341 -0.056", "Si 2.501 1.369 -0.053", "V 1.097 1.889 2.049", "Si 0.007 3.028 0.044", "V -1.147 -1.965 2.152", "V -2.276 0 -2.151", "V 2.299 0.014 -2.15", "Si -2.176 2.597 -2.105", "Si 2.244 -2.579 -2.112", "Si 3.376 0.639 2.108", "Si -1.168 3.21 2.145", "Si -2.281 -2.579 -2.11", "Si 1.122 -3.264 2.12", "Si 2.269 2.613 -2.137", "Si -3.412 -0.702 2.118", "V -0.001 -3.893 -2.1", "Si 1.133 -0.679 -4.235", "V -3.387 1.939 2.11"]}, "Cl on the Si site": {"place in the crystal, Å": [2.264, 2.645, 3.165], "nearest atoms, from there": ["Cl 0 0.088 0", "V -1.108 -0.668 2.038", "V 1.108 -0.668 -2.038", "V -2.232 1.263 -0.001", "V 2.232 1.263 0.001", "Si -1.197 0.684 -2.265", "Si 1.197 0.684 2.265", "V 0 -2.676 0", "Si 0 2.726 0", "Si -2.337 -1.443 -0.012", "Si 2.337 -1.443 0.012", "Si -1.104 1.942 2.12", "Si 1.104 1.942 -2.12", "Si 1.169 -2.019 2.12", "Si -1.169 -2.019 -2.12", "V -1.148 3.223 -2.109", "V 1.148 3.223 2.109", "V -3.391 -0.678 -2.116", "V 3.391 -0.678 2.116", "Si -3.42 0.642 2.099", "Si 3.42 0.642 -2.099", "Si -1.159 -3.291 2.103", "Si 1.159 -3.291 -2.103", "Si -1.104 0.626 4.211", "Si 1.104 0.626 -4.211", "V -1.141 -0.691 -4.246", "V 1.141 -0.691 4.246"]}}, "run_times": ["r²SCAN relaxation of the perfect crystal in our DFT code (9 atoms): 11 s on 8 vCPUs (AMD EPYC).", "r²SCAN relaxations from several starts, without symmetry, in our DFT code, 3 runs (72 to 73 atoms): 1,038 to 3,238 s each on 16 vCPUs (AMD EPYC 9755, Intel Xeon).", "r²SCAN relaxation in our DFT code, 2 runs (243 to 244 atoms): 1,205 to 1,365 s each on 16 vCPUs (Intel Xeon).", "r²SCAN relaxation in our DFT code, in which at least one calculation stopped for want of memory, 2 runs: 268 to 939 s each on 16 vCPUs (AMD EPYC, Intel Xeon).", "r²SCAN relaxation in our DFT code, 2 runs (243 to 244 atoms): 36 to 40 s each on one H100.", "r²SCAN search for lower electronic states in our DFT code, 3 runs (72 to 73 atoms): 374 to 635 s each on 16 vCPUs (AMD EPYC, Intel Xeon).", "PBEsol stresses of the perfect crystal, for its volume, in our DFT code (9 atoms): 23 s on 8 vCPUs (AMD EPYC).", "PBEsol search for lower electronic states in our DFT code, 3 runs (72 to 73 atoms): 159 to 218 s each on 16 vCPUs (AMD EPYC, Intel Xeon, Intel Xeon 6975P-C).", "RPBE stresses of the perfect crystal, for its volume, in our DFT code (9 atoms): 23 s on 8 vCPUs (AMD EPYC).", "RPBE search for lower electronic states in our DFT code, 3 runs (72 to 73 atoms): 125 to 496 s each on 16 vCPUs (AMD EPYC 9R45, Intel Xeon, Intel Xeon 6975P-C).", "r²SCAN residual resistivity in our DFT code, in which at least one calculation stopped for want of memory, 3 runs: 89 to 309 s each on 16 vCPUs (AMD EPYC, Intel Xeon).", "r²SCAN residual resistivity in our DFT code, 3 runs (243 to 244 atoms): 44 to 55 s each on one H100.", "PBEsol residual resistivity in our DFT code, in which at least one calculation stopped for want of memory, 3 runs: 141 to 196 s each on 16 vCPUs (AMD EPYC 9755, Intel Xeon).", "PBEsol residual resistivity in our DFT code, 3 runs (243 to 244 atoms): 43 s each on one H100.", "RPBE residual resistivity in our DFT code, in which at least one calculation stopped for want of memory, 3 runs: 118 to 148 s each on 16 vCPUs (AMD EPYC, Intel Xeon 6975P-C).", "RPBE residual resistivity in our DFT code, 3 runs (243 to 244 atoms): 45 to 61 s each on one H100.", "LAK stresses of the perfect crystal, for its volume, in our DFT code (9 atoms): 27 s on 8 vCPUs (AMD EPYC).", "LAK residual resistivity in our DFT code, in which at least one calculation stopped for want of memory, 3 runs: 80 to 166 s each on 16 vCPUs (AMD EPYC, Intel Xeon).", "LAK residual resistivity in our DFT code, 3 runs (243 to 244 atoms): 57 to 67 s each on one H100.", "r²SCAN residual resistivity in our DFT code, 5 runs (72 to 73 atoms): 124 to 318 s each on 16 vCPUs (AMD EPYC, AMD EPYC 9755, Intel Xeon).", "r²SCAN single point on the perfect supercell in our DFT code, 2 runs (72 to 243 atoms): 14 to 76 s each on 16 vCPUs (AMD EPYC).", "PBEsol single point on the perfect supercell in our DFT code (243 atoms): 58 s on 16 vCPUs (AMD EPYC).", "RPBE single point on the perfect supercell in our DFT code (243 atoms): 62 s on 16 vCPUs (AMD EPYC).", "r²SCAN stresses of the perfect crystal, for its volume, in our DFT code (9 atoms): 35 s on 8 vCPUs (AMD EPYC)."]}